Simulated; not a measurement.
{"formula": "CaCoF4", "space_group": "I4_1/a", "property": "electric field gradients and quadrupole couplings", "method": {"name": "r²SCAN+U (U = 2.3 eV on Co)", "program": "dft", "known_error": "In our tests on 74 crystals, none a known magnet or with a U, 83 quadrupole couplings lay typically 10% from the measured ones, but small ones can be far off, and in four salts with nearly degenerate d orbitals Fe's Mössbauer splittings were mostly 1.6 to 3 times too large."}, "notes": ["The gradients are for atoms at rest. Vzz is the tensor's principal value of largest size. A coupling is the size of eQVzz/h, for the isotope's tabulated quadrupole moment Q (Stone, IAEA, INDC(NDS)-0833, 2021).", "The gradients are those of the magnetic state, whose order, uneven filling of the orbitals or slight distortion can give a site a gradient or an asymmetry that the structure's symmetry forbids. Where it makes a site's atoms differ, the largest is given. An NQR line leaves out the hyperfine field of that order, which would split it.", "The remaining notes are on the crystal's structure and ground state.", "In our tests on five chlorides and bromides, the gap in r²SCAN with a U was up to 1.5 eV too narrow. We have tested no fluoride, whose gap may be several eV too narrow.", "r²SCAN+U can choose the wrong magnetic order, or give one to a crystal that really has none."], "caution": "The crystal's structure or ground state is in some doubt; see the notes after the results.", "values": {"sites": {"Ca": {"Vzz_1e21_V_per_m2": -0.29, "asymmetry": 0.0, "isotope": "43Ca", "quadrupole_coupling_size_MHz": 0.285, "highest_NQR_line_MHz": 0.061}, "Co": {"Vzz_1e21_V_per_m2": 2.07, "asymmetry": 0.0, "Vzz_axis": "along c", "isotope": "59Co", "quadrupole_coupling_size_MHz": 21.0, "highest_NQR_line_MHz": 4.51}, "F": {"Vzz_1e21_V_per_m2": 5.46, "asymmetry": 0.08}}}, "structure": {"origin_choice": 2, "cell": {"a": 5.26, "c": 10.854}, "sites": [["Ca", "4a", 0, 0.25, 0.125], ["Co", "4b", 0, 0.25, 0.625], ["F", "16f", 0.1942, 0.001, 0.2787]], "relaxed_in": "r²SCAN+U (U = 2.3 eV on Co)", "starting_structure": "a calculated one from the Alexandria database"}, "ground_state": {"method": "r²SCAN+U", "program": "dft", "energy_above_hull_meV_per_atom": 25, "magnetic_order": "antiferromagnetic"}, "notes_on_the_results": {"notes": ["By Löwdin's projections, Co's d orbitals hold 7.18 electrons, and dxy + dx²−y² − (dxz + dyz)/2 − dz² is +0.01, with z along the axis of Vzz. These counts move charge from anions to cations, so they compare only between sites with like neighbours, and to about 0.03 electron. A positive imbalance makes Vzz more positive, but uneven p orbitals, which aren't counted, often outweigh it.", "The remaining notes are on the crystal's structure and ground state.", "The electrons with a U may settle in several states, and this is the lowest that a search found in this cell."]}, "run_times": {"this_property": ["r²SCAN+U single point with electric field gradients (12 atoms, 245 k-points, spin-polarised): 64 s on 4 vCPUs (AMD EPYC).", "r²SCAN+U single point (12 atoms, 245 k-points, spin-polarised): 69 s on 4 vCPUs (AMD EPYC).", "Together these used 8.9 vCPU-minutes."]}}